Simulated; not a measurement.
{"material": "amorphous Ta₀.₇Si₀.₃O₂.₀₁N₀.₂₂ on GaN", "family": "amorphous insulators on GaN and silicon carbide", "design": {"channel": "GaN", "host": "Ta", "guest": "Si", "share": 0.3, "nitrogen": 0.1}, "what": "band alignment of amorphous Ta₀.₇Si₀.₃O₂.₀₁N₀.₂₂ on GaN(0001)", "method": "The line-up is the mean of 10 stacks in r²SCAN, and the insulator's edges are the median of 6 vibrating cells in dielectric-dependent PBE0. All were quenched with the learned potential PET-MAD. The channel's edges are HSE06's, with spin–orbit coupling. The code is our DFT code, but for the channel's lattice and spin–orbit shift and the permittivity, which are VASP's. The interfaces are abrupt, with no interlayer. A stack has a gap if r²SCAN gives it over 0.3 eV at its one k-point. The others are averaged in, and the barriers are unsound if they are the majority. The optical permittivity is from r²SCAN in VASP.", "check_against_measurements": {"summary": "Barriers for holes were compared with 18 photoemission values from three groups, mostly of simple oxides on GaN. A change of insulator within one group's values was 0.63 eV off, against 1.03 eV for predicting no change, but among the metal oxides alone it was hardly better than predicting no change. Barriers for electrons failed the same check (1.6 eV off, no better than no change), and oxynitrides, the interface's own dipole and the other properties are unchecked.", "properties": {"barrier for holes": {"bar": "missed, with an error in a change of 0.63 eV, where 0.5 was allowed and predicting no change gives 1.03", "least_change_taken_as_resolved": "0.65 eV"}}, "failed": {"barrier for electrons": "an error in a change of 1.63 eV, against a bar of 0.50 and 1.60 for predicting no change"}}, "known_limit": "Against 12 measured cases on GaN and SiC, ten of this method's conduction edges were within about 0.8 eV, as often high as low. MgO's was about 3 eV too low, and that of an oxide of Al and Ti 1.5 eV too high. So a change in the barrier for electrons between insulators was no better than predicting none.", "caveats": ["By our own rule, a cell is partly crystallised if its cations' strongest Bragg peak is over half a perfect crystal's. Glassy ones have 0.15 to 0.4 of it, and some lie between.", "The hybrid's gaps of these glasses can miss those of real films by about 2 eV either way. Silica's is 9.9 eV against a measured 8.9 (Afanas'ev and Stesmans, 2000), and MgO's barriers on GaN are 2.3 eV for holes and 0.1 for electrons, against a measured 1.2 and 2.8 (Supardan and colleagues, 2019)."], "against_photoemission": "This very pair wasn't compared. In the check's Ta₂O₅ on GaN, the insulator's conduction edge over the channel's valence edge is 0.78 eV above one group's measured value, and the barrier for holes is 0.44 eV above one group's measured value. Nitrogen moves the valence edge, and this design may miss by another amount.", "percent_of_stacks_with_a_gap": 100.0, "channel_gap_ev": 3.154, "values": {"electron_barrier_ev": 1.617, "hole_barrier_ev": 0.8, "insulator_gap_ev": 5.571, "density_g_cm3": 5.578, "optical_permittivity": 3.478}, "standard_errors_of_sampling": {"electron_barrier_ev": 0.115, "hole_barrier_ev": 0.103, "insulator_gap_ev": 0.121, "density_g_cm3": 0.127, "optical_permittivity": 0.063}, "partly_crystallised_but_counted_with_the_rest": {"stacks": "0 of 10", "cells_of_the_glass": "0 of 6"}, "definitions": "The barrier for holes is the channel's valence edge less the insulator's, and that for electrons is the insulator's conduction edge less the channel's. By our own rule, the glass's valence edge passes over one filled level for every 20 anions, which in oxides usually puts it 0.2 to 0.7 eV under the highest, and with nitrogen can put it further. Its conduction edge passes over up to as many empty levels that are spread over fewer than ten atoms.", "run_times": ["r²SCAN and HSE06 on the channel's crystal in our DFT code (4 atoms): 11 s on 16 vCPUs (Intel Xeon).", "melt, quench and vibrations of the glass with PET-MAD, 6 runs (107 atoms): 1,890 to 1,976 s each on 4 vCPUs (AMD EPYC).", "r²SCAN relaxation of the glass in our DFT code, 6 runs (107 atoms): 198 to 569 s each on 16 vCPUs (Intel Xeon).", "levels of the glass in our DFT code, once with HSE06 and twice with dielectric-dependent PBE0, 6 runs (107 atoms): 287 to 673 s each on 16 vCPUs (Intel Xeon).", "melt and quench of the insulator on the channel with PET-MAD, 10 runs (283 atoms): 1,094 to 1,608 s each on 16 vCPUs (AMD EPYC).", "r²SCAN relaxation of the stack in our DFT code, 10 runs (373 atoms): 420 to 761 s each on 16 vCPUs (Intel Xeon)."]}